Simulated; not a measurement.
{"formula": "Ti6Ge5", "space_group": "Ibam", "property": "electron–phonon coupling and superconductivity", "method": {"name": "Harmonic phonons and their coupling to the electrons by linear response in r²SCAN, without spin–orbit coupling, and then the isotropic Eliashberg equations, with an assumed μ* of 0.13, the conventional value (arXiv:cond-mat/9604124), which we take at the phonons' root mean square energy", "program": "dft", "known_error": "In our tests on 39 superconductors it gave 0.3 to 5.5 times the measured transition temperature, and typically 1.3 times, on 20 its λ was typically 1.5 times the value inferred from experiment, and a few metals that hardly superconduct, or don't, got transitions of up to 12 K."}, "notes": ["The mesh of phonons stands for a supercell 16 Å wide. The electrons' smearing of 0.4 eV, with which the phonons were calculated, can hide a weak charge-density wave. For the sums over the Fermi surface, the phonons and their coupling were interpolated onto a much denser mesh.", "Our own script gets the gap at 0 K, which is Δ and not 2Δ, from the isotropic transition by Mitrović's fit, the coherence length from that gap, and the penetration depth from λ and the plasma energy, as means over directions for a crystal without defects."], "caution": "Some of these results are doubtful; see the notes after them.", "values": {"electron_phonon_coupling_lambda": 0.77, "lambda_by_the_element_that_moves": {"Ti": 0.39, "Ge": 0.39}, "three_lowest_branches_share_of_lambda_percent": 6, "most_strongly_coupled_share_of_the_zone_that_gives_half_of_lambda_percent": 48, "superconducting_temperature_K": 7.6, "superconducting_temperature_at_other_mu_star_K": {"0.10": 9.8, "0.16": 5.7}, "superconducting_temperature_anisotropic_K": 8.7, "superconducting_temperature_by_mcmillans_formula_K": 8.0, "superconducting_temperature_by_allen_and_dynes_formula_K": 8.3, "superconducting_gap_meV": 1.2, "gap_spread_percent": 38, "london_penetration_depth_nm": 130, "coherence_length_nm": 15, "sommerfeld_coefficient_with_phonon_enhancement_mJ_per_K2_per_mol_of_formula_units": 48, "states_of_both_spins_at_fermi_level_per_eV_per_atom": 1.03, "plasma_energy_eV": 2.0, "root_mean_square_fermi_speed_1e6_m_per_s": 0.16, "coupling_weighted_logarithmic_mean_phonon_energy_meV": 20, "coupling_weighted_root_mean_square_phonon_energy_meV": 22, "lambda_times_mean_square_phonon_energy_meV2": 380, "phonon_energy_below_which_half_of_lambda_lies_meV": 19, "highest_phonon_energy_meV": 47}, "structure": {"cell": {"a": 7.933, "b": 16.88, "c": 5.21}, "sites": [["Ti", "8g", 0, 0.3086, 0.25], ["Ti", "8j", 0.1132, 0.142, 0], ["Ti", "8j", 0.242, 0.4372, 0], ["Ge", "4a", 0, 0, 0.25], ["Ge", "8j", 0.0974, 0.5678, 0], ["Ge", "8j", 0.2005, 0.7892, 0]], "relaxed_in": "r²SCAN", "starting_structure": "a measured one from the Crystallography Open Database"}, "ground_state": {"method": "r²SCAN", "program": "dft", "energy_above_hull_meV_per_atom": 15, "magnetic_order": "none"}, "notes_on_the_results": {"notes": ["The density of states is averaged over much less than 0.1 eV, and a mean over that range differs from it.", "The anisotropic transition temperature is from equations that let the gap vary over the Fermi surface, and follow the density of states away from the Fermi level. At a quarter of that temperature, the middle 90% of the states at the Fermi level have gaps of 1.04 to 1.55 meV, a spread of 38% of their mean.", "With an eighth of the points on the mesh for the Fermi surface, λ comes out within 1%, and the transition 0.1 K lower. The full mesh's density of states is within 3% of the converged one. The phonons' own mesh wasn't refined. The phonons were calculated directly at none of the wavevectors that would double the primitive cell, so an instability there could be missed.", "The Fermi level lies on a narrow peak, where the density of states is 50% above its mean over about 0.2 eV either way. The smeared phonons don't feel that peak, and scattering would wash it out, so λ may be too high. Spin fluctuations are left out, and if they are strong here they would lower the transition, or remove it."]}, "run_times": {"this_property": ["r²SCAN single point, 2 runs (22 atoms): 10 s (24 k-points) and 62 s (320 k-points) on 4 vCPUs (Intel Xeon).", "r²SCAN relaxation (22 atoms, 135 k-points, 3 steps): 3 s on one H100 GPU.", "r²SCAN DFPT electron–phonon coupling with its ground state, Boltzmann resistivity and Eliashberg equations (22 atoms, 72 k-points, 9-point q-mesh, 1,944-point fine k- and q-mesh): 4.1 h on 60 vCPUs (Intel Xeon).", "Together these used 244 vCPU-hours and 3 s of an H100."]}}